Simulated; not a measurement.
{"formula": "Ba2Mg3AlGe4", "space_group": "P-4m2", "property": "Bader charges", "method": {"name": "r²SCAN, with Bader's analysis of the density", "program": "our DFT code", "known_error": "In our tests on over 100 crystals, our DFT code's and VASP's mean charges of an element differed by 0.01 e in the median, and by about 0.3 e at most, in perchlorates, where our DFT code's match a calculation with all the electrons."}, "notes": ["Sites are numbered by element in the order of the structure's list, and are given only where an element's atoms differ by 0.05 e or more.", "A Bader charge is not an oxidation state: in a salt it's usually smaller, and in an alloy it also counts how the atoms share the space.", "Our own script averages the atoms' charges, and gives any maximum of the density on a bond between two like atoms of a non-metal or metalloid to those atoms.", "Electrons between the atoms, as in an electride, count as an atom's unless the density has a maximum there."], "values": {"mean_charges_e": {"Ba": 1.21, "Mg": 1.51, "Al": 1.08, "Ge": -2.01}, "charges_of_unlike_sites_e": {"Ge1": -1.66, "Ge2": -1.65, "Ge3": -2.35}, "mean_basin_volumes_Å3": {"Ba": 27.7, "Mg": 7.1, "Al": 15.2, "Ge": 37.4}}, "structure": {"cell": {"a": 4.678, "c": 11.046}, "sites": [["Ba", "2g", 0, 0.5, 0.2572], ["Mg", "1a", 0, 0, 0], ["Mg", "2g", 0, 0.5, 0.6236], ["Al", "1b", 0.5, 0.5, 0], ["Ge", "1c", 0.5, 0.5, 0.5], ["Ge", "1d", 0, 0, 0.5], ["Ge", "2g", 0, 0.5, 0.8712]], "relaxed_in": "r²SCAN", "starting_structure": "a calculated one from the Alexandria database"}, "ground_state": {"method": "r²SCAN", "program": "our DFT code", "energy_above_hull_meV_per_atom": 49, "magnetic_order": "none"}, "run_times": {"this_property": ["Our DFT code, r²SCAN single point with Bader charges (10 atoms, 384 k-points): 29 s on 4 vCPUs (AMD EPYC)."]}}